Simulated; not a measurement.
{"formula": "BaAuZn", "space_group": "Immm", "property": "electric field gradients and quadrupole couplings", "method": {"name": "r²SCAN", "program": "dft", "known_error": "These runs use's own PAW data, which differ from the ground state's."}, "notes": ["The gradients are for atoms at rest. Vzz is the tensor's principal value of largest size. A coupling is the size of eQVzz/h, for the isotope's tabulated quadrupole moment Q (Stone, IAEA, INDC(NDS)-0833, 2021).", "Spin–orbit coupling is left out, which can move the gradients at and beside Au. In our tests it moved some heavy elements' by next to nothing, and Bi's in Bi₂Se₃ by over half."], "caution": "Some of these results are doubtful; see the notes after them.", "values": {"sites": {"Ba": {"Vzz_1e21_V_per_m2": -4.75, "asymmetry": 0.53, "isotope": "137Ba", "quadrupole_coupling_size_MHz": 27.1, "highest_NQR_line_MHz": 14.2}, "Au": {"Vzz_1e21_V_per_m2": 25.9, "asymmetry": 0.34, "Vzz_axis": "along c", "isotope": "197Au", "quadrupole_coupling_size_MHz": 343, "highest_NQR_line_MHz": 175}, "Zn": {"Vzz_1e21_V_per_m2": 8.22, "asymmetry": 0.31, "isotope": "67Zn", "quadrupole_coupling_size_MHz": 24.3, "highest_NQR_line_MHz": 7.14}}}, "structure": {"cell": {"a": 4.581, "b": 8.203, "c": 8.937}, "sites": [["Ba", "4i", 0, 0, 0.259], ["Au", "4g", 0, 0.3179, 0], ["Zn", "4h", 0, 0.3403, 0.5]], "relaxed_in": "r²SCAN", "starting_structure": "a calculated one from the Alexandria database"}, "ground_state": {"method": "r²SCAN", "program": "dft", "energy_above_hull_meV_per_atom": 21, "magnetic_order": "none"}, "notes_on_the_results": {"notes": ["By Löwdin's projections in the DFT code, Au's d orbitals hold 9.74 electrons, and dxy + dx²−y² − (dxz + dyz)/2 − dz² is −0.01, with z along the axis of Vzz. These counts move charge from anions to cations, so they compare only between sites with like neighbours, and to about 0.03 electron. A positive imbalance makes Vzz more positive, but uneven p orbitals, which aren't counted, often outweigh it.", "The gradient at Au is less sure than the known error says. Those of linear gold(I) were 11 to 38% too small, and those of square-planar gold(III) up to 1.9 mm/s off, most of all where the measured one is near zero.", "At Ba and Zn, a coarser mesh of k-points may change the gradient by up to a quarter, or by 0.04 × 10²¹ V/m² where it is small.", "The remaining notes are on the crystal's structure and ground state.", "Another structure of this formula, one from OQMD in space group P6_3/mmc, lies 20 meV per atom below the crystal."]}, "run_times": {"this_property": ["r²SCAN single point with electric field gradients (6 atoms, 2,560 k-points): 2.5 min on 4 vCPUs (Intel Xeon).", "r²SCAN single point with electric field gradients on a coarser k-mesh as a check (6 atoms, 1,152 k-points): 18 s on 4 vCPUs (Intel Xeon).", "r²SCAN single point (6 atoms, 540 k-points): 38 s on 4 vCPUs (Intel Xeon).", "Together these used 14 vCPU-minutes."]}}